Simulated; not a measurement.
{"material": "amorphous Al₂O₃ on SiGe", "family": "amorphous insulators on silicon, germanium and other cubic channels", "design": {"channel": "SiGe", "host": "Al", "guest": "Al", "share": 0.5, "nitrogen": 0}, "what": "one periodic stack of amorphous Al₂O₃ and SiGe(001), with two interfaces", "formula": "Al58Ge44O103Si44", "method": "A stack is periodic, with two abrupt interfaces on SiGe(001), and has no native oxide, interlayer, hydrogen or fixed charge. The insulator has just enough extra anions to take the electrons of the faces' cut bonds. The channel is an unstrained, ordered cell of eight atoms, and not a random alloy. The insulator was melted and quenched between the faces by the learned potential PET-MAD, with every mass set to 25 u, under restraints that keep the channel whole, its back bonds free of anions, the anions apart and the film unpolarised. Then r²SCAN relaxed it for up to about eight steps at one k-point, with the channel's inner planes held, and lined up the two sides by the potentials at their atoms. The insulator's edges are medians over 6 cells of the glass alone, which PET-MAD quenched and r²SCAN relaxed. They are from PBE0 with 1/ε∞ of exact exchange, in one snapshot of PET-MAD's zero-point and 300 K vibrations. The channel's edges are HSE06's at r²SCAN's lattice, with the valence edge raised as spin–orbit coupling raises r²SCAN's. The code is our DFT code, but for the channel's lattice and spin–orbit shift and the glass's ε∞, which are VASP's.", "check_against_measurements": {"summary": "This method failed its check, against internal photoemission from one group on 12 channels and photoemission from seven groups on silicon. Between channels, a change in the insulator's conduction edge over the channel's valence edge was 0.68 eV off (root mean square), where 0.5 was allowed and predicting no change gives 0.70. A change of insulator was 0.69 eV off for electrons, against 0.64, and 0.87 for holes, against 0.92. Without silica, both were about twice as far off as predicting no change. Against internal photoemission, the conduction edges of insulators other than silica lay 0.5 eV too low on silicon, on average, and 0.5 eV too high on germanium. Barriers for holes were 0.7 eV too high on average, and Al₂O₃'s and HfO₂'s on silicon 0.9 to 2.3 eV too high. Nine of the alloy channels weren't compared, SiGe among them. The channel's gap, which the barrier for electrons subtracts, is unchecked, as are the density, the permittivity and the bonds.", "properties": {}}, "caveats": ["The potential feels no long-range field, and it sets where the ions near the interface end up, and so the interface's dipole. Melting eight pairs again in r²SCAN moved their mean barriers by up to 0.7 eV, and the standard errors leave that out.", "A stack has a gap if r²SCAN gives it over 0.3 eV at its one k-point. The others are averaged in, and the mean is unsound if they are the majority.", "By our own rule, a cell is partly crystallised if its cations' strongest Bragg peak is over half a perfect crystal's. Glassy ones have 0.15 to 0.4 of it, and some lie between.", "The hybrid's gaps of these glasses can miss those of real films by about 2 eV either way. Silica's is 9.9 eV against a measured 8.9 (Afanas'ev and Stesmans, 2000)."], "this_stack": {"electron_barrier_ev": 2.896, "hole_barrier_ev": 3.473, "r2scan_gap_at_one_k_point_ev": 0.54}, "mean_of_all_stacks": {"electron_barrier_ev": 2.337, "hole_barrier_ev": 4.032, "percent_with_a_gap": 90.0}, "partly_crystallised": false, "strongest_bragg_peak_of_the_cations": 0.208, "mean_atom_of_the_channel_faces": {"bonds_to_insulator_anions": 1.875, "bonds_to_insulator_cations": 0.0, "bonds_along_the_face": 0.0, "share_with_under_four_bonds": 0.125}, "largest_force_left_ev_angstrom": 0.112, "quench_ps": 13.8, "structure_from_learned_potential": {"lattice_angstrom": [[11.106, 0.0, 0.0], [0.0, 11.106, 0.0], [0.0, 0.0, 32.089]], "sites_fractional": [["Si", 0.0005, 0.9706, 0.4323], ["Ge", 0.2678, 0.2658, 0.431], ["Si", 0.0367, 0.5096, 0.437], ["Ge", 0.2286, 0.737, 0.4344], ["Si", 0.5099, 0.0175, 0.4329], ["Ge", 0.7269, 0.2284, 0.442], ["Si", 0.4771, 0.4746, 0.4326], ["Ge", 0.7857, 0.7699, 0.4365], ["Si", 0.1261, 0.3779, 0.3882], ["Ge", 0.3835, 0.1262, 0.3871], ["Si", 0.1205, 0.8659, 0.3855], ["Ge", 0.3804, 0.6251, 0.3914], ["Si", 0.6206, 0.3684, 0.3914], ["Ge", 0.8828, 0.1222, 0.3949], ["Si", 0.6259, 0.876, 0.3937], ["Ge", 0.8877, 0.6152, 0.3934], ["Si", 0.0013, 0.2485, 0.3482], ["Ge", 0.2476, 0.0003, 0.3467], ["Si", 0.9986, 0.7419, 0.3453], ["Ge", 0.25, 0.5043, 0.3461], ["Si", 0.5044, 0.2517, 0.345], ["Ge", 0.7501, 0.0018, 0.3487], ["Si", 0.5058, 0.7511, 0.3486], ["Ge", 0.7465, 0.4993, 0.3494], ["Si", 0.1223, 0.125, 0.3028], ["Ge", 0.3778, 0.375, 0.3028], ["Si", 0.1223, 0.625, 0.3028], ["Ge", 0.3778, 0.875, 0.3028], ["Si", 0.6223, 0.125, 0.3028], ["Ge", 0.8778, 0.375, 0.3028], ["Si", 0.6223, 0.625, 0.3028], ["Ge", 0.8778, 0.875, 0.3028], ["Si", 0.0027, 0.0, 0.2596], ["Ge", 0.2472, 0.25, 0.2596], ["Si", 0.0027, 0.5, 0.2596], ["Ge", 0.2472, 0.75, 0.2596], ["Si", 0.5027, 0.0, 0.2596], ["Ge", 0.7472, 0.25, 0.2596], ["Si", 0.5027, 0.5, 0.2596], ["Ge", 0.7472, 0.75, 0.2596], ["Si", 0.1223, 0.375, 0.2163], ["Ge", 0.3778, 0.125, 0.2163], ["Si", 0.1223, 0.875, 0.2163], ["Ge", 0.3778, 0.625, 0.2163], ["Si", 0.6223, 0.375, 0.2163], ["Ge", 0.8778, 0.125, 0.2163], ["Si", 0.6223, 0.875, 0.2163], ["Ge", 0.8778, 0.625, 0.2163], ["Si", 0.0027, 0.25, 0.173], ["Ge", 0.2472, 0.0, 0.173], ["Si", 0.0027, 0.75, 0.173], ["Ge", 0.2472, 0.5, 0.173], ["Si", 0.5027, 0.25, 0.173], ["Ge", 0.7472, 0.0, 0.173], ["Si", 0.5027, 0.75, 0.173], ["Ge", 0.7472, 0.5, 0.173], ["Si", 0.1223, 0.125, 0.1298], ["Ge", 0.3778, 0.375, 0.1298], ["Si", 0.1223, 0.625, 0.1298], ["Ge", 0.3778, 0.875, 0.1298], ["Si", 0.6223, 0.125, 0.1298], ["Ge", 0.8778, 0.375, 0.1298], ["Si", 0.6223, 0.625, 0.1298], ["Ge", 0.8778, 0.875, 0.1298], ["Si", 0.0006, 0.0008, 0.088], ["Ge", 0.2485, 0.2543, 0.0837], ["Si", 0.0051, 0.4991, 0.0884], ["Ge", 0.2483, 0.7537, 0.086], ["Si", 0.4986, 0.0086, 0.0844], ["Ge", 0.7453, 0.2513, 0.0861], ["Si", 0.4994, 0.5016, 0.0863], ["Ge", 0.7487, 0.7541, 0.0884], ["Si", 0.123, 0.3863, 0.0422], ["Ge", 0.3859, 0.1467, 0.0354], ["Si", 0.1182, 0.8826, 0.044], ["Ge", 0.382, 0.6319, 0.0432], ["Si", 0.6195, 0.3789, 0.0426], ["Ge", 0.8807, 0.1247, 0.0454], ["Si", 0.6346, 0.888, 0.0462], ["Ge", 0.8905, 0.6354, 0.049], ["Si", 0.9873, 0.2633, 0.0057], ["Ge", 0.2287, 0.0241, 0.9999], ["Si", 0.0184, 0.7394, 0.0026], ["Ge", 0.2329, 0.5339, 0.998], ["Si", 0.5436, 0.2475, 0.9899], ["Ge", 0.7447, 0.0195, 0.9961], ["Si", 0.5276, 0.7521, 0.0077], ["Ge", 0.7409, 0.5315, 0.0091], ["Al", 0.0952, 0.1266, 0.6505], ["O", 0.2205, 0.9504, 0.7629], ["O", 0.5191, 0.7691, 0.611], ["Al", 0.2331, 0.8793, 0.8115], ["Al", 0.1496, 0.6663, 0.6346], ["Al", 0.8687, 0.7573, 0.7561], ["O", 0.8963, 0.8763, 0.7215], ["Al", 0.6613, 0.6265, 0.9318], ["O", 0.9453, 0.2732, 0.5427], ["O", 0.1354, 0.3831, 0.5575], ["O", 0.7315, 0.2208, 0.5917], ["Al", 0.8887, 0.7081, 0.5329], ["O", 0.5723, 0.726, 0.8408], ["Al", 0.5879, 0.4988, 0.6742], ["O", 0.6113, 0.11, 0.4507], ["O", 0.8477, 0.4653, 0.7762], ["O", 0.4576, 0.9255, 0.8884], ["O", 0.6292, 0.2504, 0.7666], ["Al", 0.6231, 0.1587, 0.6215], ["Al", 0.5376, 0.0472, 0.8634], ["O", 0.522, 0.8267, 0.519], ["O", 0.2937, 0.8179, 0.5585], ["O", 0.8738, 0.0066, 0.5721], ["Al", 0.9675, 0.8767, 0.6676], ["Al", 0.1361, 0.0898, 0.774], ["O", 0.7267, 0.0306, 0.7438], ["O", 0.6366, 0.1456, 0.8932], ["Al", 0.4961, 0.2323, 0.8096], ["O", 0.4144, 0.1592, 0.8558], ["O", 0.1047, 0.0065, 0.464], ["Al", 0.1257, 0.6439, 0.7877], ["Al", 0.2606, 0.4862, 0.571], ["O", 0.6856, 0.9488, 0.8606], ["Al", 0.358, 0.5366, 0.7342], ["O", 0.2897, 0.3963, 0.7201], ["O", 0.8392, 0.7675, 0.8125], ["O", 0.531, 0.312, 0.9458], ["O", 0.4506, 0.9903, 0.7147], ["Al", 0.3676, 0.7431, 0.5986], ["O", 0.9743, 0.6327, 0.8777], ["O", 0.2167, 0.1507, 0.6043], ["O", 0.8567, 0.2279, 0.7161], ["Al", 0.6409, 0.7346, 0.527], ["Al", 0.2413, 0.2974, 0.7636], ["O", 0.9958, 0.1848, 0.6115], ["O", 0.7656, 0.7157, 0.4896], ["O", 0.466, 0.5633, 0.6979], ["O", 0.0067, 0.3973, 0.9166], ["Al", 0.6985, 0.12, 0.7883], ["Al", 0.0961, 0.2267, 0.57], ["Al", 0.1919, 0.7114, 0.5337], ["O", 0.7799, 0.979, 0.9423], ["O", 0.9281, 0.5621, 0.5417], ["O", 0.1566, 0.6234, 0.5828], ["Al", 0.0279, 0.4895, 0.869], ["Al", 0.4316, 0.4562, 0.8239], ["O", 0.2981, 0.3848, 0.6223], ["O", 0.3287, 0.0368, 0.5327], ["Al", 0.255, 0.1395, 0.8553], ["O", 0.2691, 0.7714, 0.6415], ["O", 0.3865, 0.969, 0.6186], ["O", 0.4725, 0.8324, 0.9715], ["O", 0.6644, 0.6201, 0.6473], ["O", 0.0796, 0.9164, 0.615], ["O", 0.0754, 0.3414, 0.756], ["Al", 0.8126, 0.5109, 0.7269], ["Al", 0.8564, 0.403, 0.9356], ["O", 0.0649, 0.1878, 0.9715], ["Al", 0.8698, 0.1764, 0.5778], ["O", 0.6336, 0.1339, 0.9893], ["O", 0.8757, 0.3393, 0.9852], ["O", 0.3536, 0.731, 0.9053], ["O", 0.1602, 0.5378, 0.667], ["Al", 0.8486, 0.2681, 0.8598], ["O", 0.3735, 0.3796, 0.4456], ["O", 0.7562, 0.3556, 0.8955], ["Al", 0.5918, 0.9361, 0.7295], ["O", 0.1891, 0.2011, 0.8091], ["O", 0.9572, 0.3632, 0.842], ["Al", 0.0503, 0.2292, 0.9176], ["Al", 0.0233, 0.9472, 0.5633], ["O", 0.2921, 0.5827, 0.5233], ["Al", 0.2218, 0.39, 0.6692], ["O", 0.1061, 0.2764, 0.6755], ["Al", 0.4479, 0.5332, 0.5232], ["O", 0.553, 0.4398, 0.6246], ["O", 0.2432, 0.16, 0.7367], ["O", 0.4046, 0.4021, 0.5508], ["O", 0.2092, 0.0165, 0.6747], ["Al", 0.9721, 0.7671, 0.8492], ["O", 0.7787, 0.6681, 0.7202], ["O", 0.1199, 0.6472, 0.9861], ["O", 0.5809, 0.6007, 0.5496], ["O", 0.1114, 0.7734, 0.8195], ["O", 0.777, 0.5305, 0.953], ["O", 0.9968, 0.4287, 0.4751], ["O", 0.5217, 0.5374, 0.4747], ["O", 0.8978, 0.8807, 0.4519], ["Al", 0.9872, 0.3204, 0.7092], ["Al", 0.7801, 0.0591, 0.8861], ["O", 0.4746, 0.1948, 0.5996], ["O", 0.9746, 0.0377, 0.6769], ["O", 0.9181, 0.8852, 0.8805], ["O", 0.3891, 0.5898, 0.5971], ["Al", 0.7688, 0.9086, 0.5957], ["O", 0.9864, 0.0726, 0.7671], ["O", 0.3802, 0.3342, 0.7917], ["O", 0.6222, 0.1905, 0.6742], ["Al", 0.6942, 0.262, 0.7146], ["O", 0.1193, 0.6243, 0.4518], ["Al", 0.7269, 0.7448, 0.6731], ["O", 0.184, 0.2094, 0.8957], ["Al", 0.4414, 0.3523, 0.6007], ["O", 0.6191, 0.8603, 0.6812], ["Al", 0.2334, 0.9232, 0.6322], ["O", 0.409, 0.9592, 0.4616], ["O", 0.5351, 0.5596, 0.9154], ["O", 0.694, 0.4238, 0.7054], ["O", 0.224, 0.2192, 0.4802], ["O", 0.9073, 0.1682, 0.8992], ["O", 0.2239, 0.986, 0.8488], ["O", 0.6392, 0.9945, 0.6117], ["O", 0.7925, 0.1496, 0.8311], ["O", 0.0257, 0.7998, 0.5379], ["O", 0.635, 0.6607, 0.9882], ["O", 0.9292, 0.7944, 0.969], ["Al", 0.9918, 0.4225, 0.5302], ["Al", 0.5994, 0.3026, 0.8956], ["Al", 0.3741, 0.8712, 0.9322], ["Al", 0.1974, 0.0786, 0.5003], ["O", 0.3433, 0.5207, 0.8609], ["Al", 0.3556, 0.0959, 0.5843], ["O", 0.5577, 0.0782, 0.8086], ["O", 0.294, 0.5033, 0.9501], ["O", 0.5465, 0.3555, 0.8459], ["Al", 0.0654, 0.6028, 0.7067], ["Al", 0.9866, 0.4179, 0.7921], ["O", 0.5911, 0.8155, 0.7637], ["Al", 0.8496, 0.8401, 0.9261], ["Al", 0.4373, 0.7853, 0.8625], ["Al", 0.379, 0.5678, 0.9103], ["O", 0.3668, 0.7905, 0.8133], ["O", 0.9519, 0.4787, 0.7007], ["Al", 0.4997, 0.7193, 0.7895], ["O", 0.7627, 0.7822, 0.5617], ["O", 0.0923, 0.0776, 0.5417], ["O", 0.259, 0.9553, 0.9531], ["Al", 0.5286, 0.9067, 0.6377], ["O", 0.8296, 0.834, 0.641], ["O", 0.9994, 0.6634, 0.7542], ["O", 0.7358, 0.7414, 0.9045], ["O", 0.0417, 0.7291, 0.6706], ["Al", 0.553, 0.6014, 0.6044], ["Al", 0.7151, 0.7984, 0.8495], ["O", 0.0964, 0.5154, 0.8176], ["Al", 0.3796, 0.8866, 0.5111], ["O", 0.2514, 0.7952, 0.4859], ["Al", 0.8901, 0.0481, 0.7255], ["Al", 0.3011, 0.0226, 0.7198], ["O", 0.2176, 0.6169, 0.7444], ["O", 0.4478, 0.5683, 0.7823]]}, "structure_after_r2scan": {"lattice_angstrom": [[11.106, 0.0, 0.0], [0.0, 11.106, 0.0], [0.0, 0.0, 32.089]], "sites_fractional": [["Si", 0.9939, 0.9734, 0.4291], ["Ge", 0.2624, 0.2628, 0.4307], ["Si", 0.0283, 0.5038, 0.4341], ["Ge", 0.2195, 0.7338, 0.4334], ["Si", 0.5049, 0.0083, 0.4321], ["Ge", 0.7153, 0.2222, 0.4551], ["Si", 0.4737, 0.4752, 0.4351], ["Ge", 0.7805, 0.7702, 0.435], ["Si", 0.1233, 0.373, 0.3869], ["Ge", 0.3791, 0.1236, 0.3871], ["Si", 0.1184, 0.8658, 0.3833], ["Ge", 0.3781, 0.6258, 0.391], ["Si", 0.6255, 0.3638, 0.3936], ["Ge", 0.8692, 0.1334, 0.3951], ["Si", 0.6253, 0.8744, 0.3918], ["Ge", 0.8799, 0.6135, 0.3923], ["Si", 0.9977, 0.2451, 0.3475], ["Ge", 0.2467, 0.9992, 0.3456], ["Si", 0.9953, 0.7395, 0.3452], ["Ge", 0.2489, 0.5019, 0.3463], ["Si", 0.5039, 0.2524, 0.3467], ["Ge", 0.7506, 0.0026, 0.3486], ["Si", 0.5045, 0.7501, 0.3478], ["Ge", 0.7417, 0.4955, 0.3487], ["Si", 0.1223, 0.125, 0.3028], ["Ge", 0.3778, 0.375, 0.3028], ["Si", 0.1223, 0.625, 0.3028], ["Ge", 0.3778, 0.875, 0.3028], ["Si", 0.6223, 0.125, 0.3028], ["Ge", 0.8778, 0.375, 0.3028], ["Si", 0.6223, 0.625, 0.3028], ["Ge", 0.8778, 0.875, 0.3028], ["Si", 0.0027, 0.0, 0.2596], ["Ge", 0.2472, 0.25, 0.2596], ["Si", 0.0027, 0.5, 0.2596], ["Ge", 0.2472, 0.75, 0.2596], ["Si", 0.5027, 0.0, 0.2596], ["Ge", 0.7472, 0.25, 0.2596], ["Si", 0.5027, 0.5, 0.2596], ["Ge", 0.7472, 0.75, 0.2596], ["Si", 0.1223, 0.375, 0.2163], ["Ge", 0.3778, 0.125, 0.2163], ["Si", 0.1223, 0.875, 0.2163], ["Ge", 0.3778, 0.625, 0.2163], ["Si", 0.6223, 0.375, 0.2163], ["Ge", 0.8778, 0.125, 0.2163], ["Si", 0.6223, 0.875, 0.2163], ["Ge", 0.8778, 0.625, 0.2163], ["Si", 0.0027, 0.25, 0.173], ["Ge", 0.2472, 0.0, 0.173], ["Si", 0.0027, 0.75, 0.173], ["Ge", 0.2472, 0.5, 0.173], ["Si", 0.5027, 0.25, 0.173], ["Ge", 0.7472, 0.0, 0.173], ["Si", 0.5027, 0.75, 0.173], ["Ge", 0.7472, 0.5, 0.173], ["Si", 0.1223, 0.125, 0.1298], ["Ge", 0.3778, 0.375, 0.1298], ["Si", 0.1223, 0.625, 0.1298], ["Ge", 0.3778, 0.875, 0.1298], ["Si", 0.6223, 0.125, 0.1298], ["Ge", 0.8778, 0.375, 0.1298], ["Si", 0.6223, 0.625, 0.1298], ["Ge", 0.8778, 0.875, 0.1298], ["Si", 0.9999, 1.0, 0.0877], ["Ge", 0.2477, 0.2527, 0.0835], ["Si", 0.0051, 0.4979, 0.0882], ["Ge", 0.2493, 0.7511, 0.086], ["Si", 0.4989, 0.0073, 0.0845], ["Ge", 0.7449, 0.2495, 0.0858], ["Si", 0.4985, 0.5007, 0.0856], ["Ge", 0.7491, 0.7526, 0.0882], ["Si", 0.119, 0.3812, 0.0414], ["Ge", 0.3853, 0.1418, 0.0348], ["Si", 0.1134, 0.8742, 0.0443], ["Ge", 0.3789, 0.6281, 0.0413], ["Si", 0.6175, 0.3747, 0.0416], ["Ge", 0.8766, 0.1194, 0.0442], ["Si", 0.6309, 0.8832, 0.0456], ["Ge", 0.8881, 0.6311, 0.0479], ["Si", 0.9821, 0.2589, 0.0045], ["Ge", 0.2408, 0.0011, 0.003], ["Si", 0.0159, 0.7328, 0.0011], ["Ge", 0.2279, 0.5264, 0.9973], ["Si", 0.5409, 0.2407, 0.9894], ["Ge", 0.7391, 0.0125, 0.9951], ["Si", 0.5267, 0.7476, 0.0061], ["Ge", 0.7398, 0.525, 0.0082], ["Al", 0.0867, 0.1162, 0.6474], ["O", 0.2219, 0.9163, 0.752], ["O", 0.516, 0.7657, 0.6153], ["Al", 0.2234, 0.859, 0.8023], ["Al", 0.1482, 0.6562, 0.6336], ["Al", 0.8655, 0.7457, 0.7547], ["O", 0.8947, 0.8654, 0.7207], ["Al", 0.6543, 0.6177, 0.9315], ["O", 0.9305, 0.2639, 0.5402], ["O", 0.1206, 0.3727, 0.5533], ["O", 0.718, 0.2111, 0.5896], ["Al", 0.8779, 0.7019, 0.5329], ["O", 0.5623, 0.7134, 0.839], ["Al", 0.5827, 0.4896, 0.6724], ["O", 0.6011, 0.1015, 0.452], ["O", 0.8469, 0.4444, 0.7729], ["O", 0.4383, 0.9129, 0.8841], ["O", 0.6243, 0.2388, 0.7649], ["Al", 0.6116, 0.1506, 0.6209], ["Al", 0.5239, 0.0338, 0.8604], ["O", 0.5018, 0.8084, 0.5221], ["O", 0.2763, 0.8148, 0.5567], ["O", 0.8615, 0.9989, 0.5713], ["Al", 0.9641, 0.8655, 0.6666], ["Al", 0.1441, 0.071, 0.7772], ["O", 0.7234, 0.0186, 0.7426], ["O", 0.6202, 0.1324, 0.8914], ["Al", 0.488, 0.2211, 0.8067], ["O", 0.3999, 0.1451, 0.8514], ["O", 0.1005, 0.0113, 0.4593], ["Al", 0.1178, 0.6237, 0.7867], ["Al", 0.2431, 0.4747, 0.5662], ["O", 0.6725, 0.9353, 0.8598], ["Al", 0.3533, 0.5207, 0.732], ["O", 0.29, 0.3791, 0.7155], ["O", 0.8294, 0.7558, 0.8107], ["O", 0.5211, 0.3019, 0.9449], ["O", 0.4504, 0.9656, 0.6987], ["Al", 0.371, 0.7528, 0.5948], ["O", 0.9621, 0.6166, 0.8743], ["O", 0.2072, 0.1454, 0.5995], ["O", 0.8523, 0.2163, 0.7139], ["Al", 0.6334, 0.7295, 0.5267], ["Al", 0.238, 0.2846, 0.7596], ["O", 0.9852, 0.1761, 0.6092], ["O", 0.7574, 0.7182, 0.488], ["O", 0.4611, 0.5548, 0.6962], ["O", 0.9952, 0.3815, 0.9137], ["Al", 0.6909, 0.1077, 0.7867], ["Al", 0.0834, 0.2179, 0.5674], ["Al", 0.1773, 0.7038, 0.5339], ["O", 0.7717, 0.9672, 0.9411], ["O", 0.9158, 0.5542, 0.538], ["O", 0.1461, 0.6113, 0.582], ["Al", 0.0142, 0.473, 0.8663], ["Al", 0.4263, 0.4455, 0.822], ["O", 0.287, 0.3857, 0.6176], ["O", 0.3205, 0.0312, 0.5289], ["Al", 0.2412, 0.1378, 0.8497], ["O", 0.2659, 0.7625, 0.6379], ["O", 0.3772, 0.9561, 0.613], ["O", 0.4792, 0.8247, 0.9676], ["O", 0.6648, 0.6078, 0.6458], ["O", 0.0713, 0.9092, 0.6128], ["O", 0.0743, 0.3341, 0.7504], ["Al", 0.8097, 0.4985, 0.7249], ["Al", 0.8468, 0.3914, 0.9345], ["O", 0.0552, 0.1835, 0.9699], ["Al", 0.857, 0.1682, 0.5764], ["O", 0.6327, 0.1288, 0.9854], ["O", 0.8688, 0.3344, 0.9847], ["O", 0.3447, 0.7175, 0.9055], ["O", 0.1572, 0.5279, 0.6659], ["Al", 0.837, 0.2536, 0.8589], ["O", 0.3735, 0.3736, 0.4415], ["O", 0.7456, 0.3419, 0.8948], ["Al", 0.5916, 0.9241, 0.7268], ["O", 0.1764, 0.2113, 0.8062], ["O", 0.9456, 0.3453, 0.8395], ["Al", 0.0375, 0.2128, 0.9162], ["Al", 0.0108, 0.9394, 0.5621], ["O", 0.271, 0.5753, 0.5196], ["Al", 0.2159, 0.3799, 0.6659], ["O", 0.1021, 0.2647, 0.6723], ["Al", 0.4355, 0.5445, 0.5284], ["O", 0.5384, 0.4385, 0.6225], ["O", 0.2591, 0.1364, 0.7401], ["O", 0.3928, 0.3992, 0.5478], ["O", 0.206, 0.0137, 0.6695], ["Al", 0.963, 0.7526, 0.8471], ["O", 0.7756, 0.656, 0.7194], ["O", 0.1187, 0.6426, 0.9843], ["O", 0.5901, 0.5927, 0.5496], ["O", 0.1035, 0.7574, 0.8171], ["O", 0.7701, 0.5207, 0.9517], ["O", 0.9879, 0.4219, 0.4719], ["O", 0.5035, 0.5438, 0.4772], ["O", 0.8924, 0.8823, 0.4479], ["Al", 0.9817, 0.3104, 0.7056], ["Al", 0.7644, 0.047, 0.8857], ["O", 0.4636, 0.1897, 0.5978], ["O", 0.9696, 0.0266, 0.6749], ["O", 0.9118, 0.871, 0.8786], ["O", 0.3934, 0.5992, 0.5851], ["Al", 0.7573, 0.9022, 0.597], ["O", 0.9953, 0.0631, 0.7639], ["O", 0.3766, 0.3265, 0.7884], ["O", 0.6129, 0.186, 0.6732], ["Al", 0.6902, 0.2534, 0.7132], ["O", 0.1106, 0.6199, 0.4463], ["Al", 0.7295, 0.7308, 0.6716], ["O", 0.1676, 0.1792, 0.8934], ["Al", 0.4312, 0.3481, 0.5974], ["O", 0.63, 0.8472, 0.6815], ["Al", 0.2249, 0.9132, 0.6283], ["O", 0.4081, 0.939, 0.4593], ["O", 0.5275, 0.5508, 0.9159], ["O", 0.6892, 0.4141, 0.7034], ["O", 0.2191, 0.2174, 0.48], ["O", 0.893, 0.1538, 0.8986], ["O", 0.1974, 0.9948, 0.827], ["O", 0.628, 0.987, 0.6144], ["O", 0.7811, 0.1348, 0.8305], ["O", 0.0148, 0.7919, 0.5364], ["O", 0.6338, 0.6546, 0.9876], ["O", 0.9272, 0.7841, 0.9665], ["Al", 0.9773, 0.4131, 0.5272], ["Al", 0.5889, 0.2902, 0.8947], ["Al", 0.3714, 0.858, 0.931], ["Al", 0.1875, 0.0755, 0.4989], ["O", 0.3415, 0.5128, 0.8594], ["Al", 0.3471, 0.0885, 0.5815], ["O", 0.5484, 0.0662, 0.8058], ["O", 0.2841, 0.4893, 0.9489], ["O", 0.5371, 0.3413, 0.8446], ["Al", 0.061, 0.5902, 0.7053], ["Al", 0.9843, 0.3937, 0.7896], ["O", 0.5708, 0.8121, 0.7627], ["Al", 0.8438, 0.829, 0.9246], ["Al", 0.425, 0.7666, 0.8612], ["Al", 0.3718, 0.5544, 0.91], ["O", 0.3546, 0.774, 0.8123], ["O", 0.9457, 0.4685, 0.6967], ["Al", 0.4891, 0.7075, 0.7877], ["O", 0.7538, 0.7791, 0.5609], ["O", 0.0786, 0.0681, 0.5386], ["O", 0.2591, 0.942, 0.954], ["Al", 0.5166, 0.9038, 0.6451], ["O", 0.8292, 0.8211, 0.6391], ["O", 0.9936, 0.6491, 0.7529], ["O", 0.7285, 0.7306, 0.9031], ["O", 0.0411, 0.7199, 0.6698], ["Al", 0.5528, 0.6008, 0.6036], ["Al", 0.7051, 0.7856, 0.8483], ["O", 0.0886, 0.4957, 0.8164], ["Al", 0.3652, 0.8782, 0.5096], ["O", 0.2363, 0.7914, 0.4845], ["Al", 0.8921, 0.0373, 0.7247], ["Al", 0.299, 0.0043, 0.7139], ["O", 0.2112, 0.5966, 0.7437], ["O", 0.4419, 0.5563, 0.7802]]}, "definitions": "The barrier for holes is the channel's valence edge less the insulator's, and that for electrons is the insulator's conduction edge less the channel's. By our own rule, the glass's valence edge passes over one filled level for every 20 anions, which in oxides usually puts it 0.2 to 0.7 eV under the highest, and with nitrogen can put it further. Its conduction edge passes over up to as many empty levels that are spread over fewer than ten atoms.", "run_times": ["r²SCAN and HSE06 on the channel's crystal in our DFT code (8 atoms): 40 s on 16 vCPUs (AMD EPYC).", "melt, quench and vibrations of the glass with PET-MAD, 6 runs (125 atoms): 1,840 to 2,189 s each on 4 vCPUs (Intel Xeon).", "r²SCAN relaxation of the glass in our DFT code, 6 runs (125 atoms): 111 to 282 s each on 16 vCPUs (AMD EPYC, Intel Xeon).", "levels of the glass in our DFT code, once with HSE06 and twice with dielectric-dependent PBE0, 6 runs (125 atoms): 141 to 354 s each on 16 vCPUs (AMD EPYC, Intel Xeon).", "melt and quench of the insulator on the channel with PET-MAD, 10 runs (249 atoms): 605 to 2,844 s each on 16 vCPUs (AMD EPYC, Intel Xeon).", "r²SCAN relaxation of the stack in our DFT code, 10 runs (249 atoms): 119 to 431 s each on 16 vCPUs (AMD EPYC, Intel Xeon)."]}